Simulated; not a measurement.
{"formula": "Cs2AgF6", "space_group": "I4/mmm", "property": "Bader charges", "method": {"name": "r²SCAN, with Bader's analysis of the density", "program": "our DFT code", "known_error": "In our tests on over 100 crystals, our DFT code's and VASP's mean charges of an element differed by 0.01 e in the median, and by about 0.3 e at most, in perchlorates, where our DFT code's match a calculation with all the electrons."}, "notes": ["Sites are numbered by element in the order of the structure's list, and are given only where an element's atoms differ by 0.05 e or more.", "A Bader charge is not an oxidation state: in a salt it's usually smaller, and in an alloy it also counts how the atoms share the space.", "Our own script averages the atoms' charges, and gives any maximum of the density on a bond between two like atoms of a non-metal or metalloid to those atoms.", "The remaining notes are on the crystal's structure and ground state.", "r²SCAN can choose the wrong magnetic order, or give one to a crystal that really has none."], "caution": "The crystal's structure or ground state is in some doubt; see the notes after the results.", "values": {"mean_charges_e": {"Cs": 0.94, "Ag": 1.76, "F": -0.61}, "charges_of_unlike_sites_e": {"F1": -0.55, "F2": -0.63}, "mean_basin_volumes_Å3": {"Cs": 34.8, "Ag": 10.7, "F": 16.3}}, "structure": {"cell": {"a": 6.535, "c": 8.681}, "sites": [["Cs", "4d", 0, 0.5, 0.25], ["Ag", "2a", 0, 0, 0], ["F", "4e", 0, 0, 0.2185], ["F", "8h", 0.2189, 0.2189, 0]], "relaxed_in": "r²SCAN", "starting_structure": "a calculated one from the Materials Project"}, "ground_state": {"method": "r²SCAN", "program": "our DFT code", "energy_above_hull_meV_per_atom": 0, "magnetic_order": "antiferromagnetic", "kind_of_order_is_decided_in_this_method": false}, "notes_on_the_results": {"notes": ["The basins leave out 4% of the cell, where the density is under 0.001 electrons per bohr³.", "The remaining notes are on the crystal's structure and ground state.", "The crystal's relaxation began in space group Fm-3m with 9 atoms in the primitive cell, and didn't keep that symmetry.", "The magnetic order is undecided, since the lowest states are too close to rank with confidence.", "Without a U, the gap in r²SCAN of a compound with moments on an open d shell can be several times too narrow."]}, "run_times": {"this_property": ["Our DFT code, r²SCAN single point with Bader charges (18 atoms, 108 k-points, spin-polarised): 14 s on 16 vCPUs (AMD EPYC)."]}}